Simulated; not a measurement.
{"formula": "Hf4IrBi2", "space_group": "I4/mcm", "property": "Mössbauer parameters", "of": {"nucleus": "193Ir"}, "method": {"name": "r²SCAN", "program": "dft", "known_error": "These runs use's own PAW data, which differ from the ground state's."}, "notes": ["Spin–orbit coupling is left out, which can move the gradients at and beside Hf, Ir and Bi. In our tests it moved some heavy elements' by next to nothing, and Bi's in Bi₂Se₃ by over half."], "structure": {"cell": {"a": 11.094, "c": 5.312}, "sites": [["Hf", "16k", 0.084, 0.2016, 0], ["Ir", "4a", 0, 0, 0.25], ["Bi", "8h", 0.1405, 0.6405, 0]], "relaxed_in": "r²SCAN", "starting_structure": "a guess, made by putting other elements into a structure that a learned potential had relaxed, and scaling its cell"}, "values": {"sites": {"Ir": {"isomer_shift_mm_per_s": 1.89, "quadrupole_splitting_mm_per_s": -0.24, "Vzz_1e21_V_per_m2": -1.54, "asymmetry": 0, "Vzz_axis": "along c (towards a neighbouring Ir)"}}}, "ground_state": {"method": "r²SCAN", "program": "dft", "energy_above_hull_meV_per_atom": 0, "magnetic_order": "none"}, "notes_on_the_results": {"notes": ["The parameters are for atoms at rest. Velocities are for the γ ray of 73 keV. The splitting has the sign of eQVzz, for the ground level's tabulated quadrupole moment Q of +751 mb (Stone, IAEA, INDC(NDS)-0833, 2021).", "By Löwdin's projections in the DFT code, Ir's d orbitals hold 7.83 electrons, and dxy + dx²−y² − (dxz + dyz)/2 − dz² is +0.05, with z along the axis of Vzz. These counts move charge from anions to cations, so they compare only between sites with like neighbours, and to about 0.03 electron. A positive imbalance makes Vzz more positive, but uneven p orbitals, which aren't counted, often outweigh it.", "The isomer shift is against Ir metal, from the density at the nucleus by a straight line that is fitted to the measured shifts of 7 sites. So few sites make the known error itself unsure, and five of them are complex ions, which we calculated in salts of our own choice."]}, "run_times": {"this_property": ["r²SCAN single point with electric field gradients (14 atoms, 648 k-points): 97 s on 4 vCPUs (Intel Xeon).", "r²SCAN single point with electric field gradients on a coarser k-mesh as a check (14 atoms, 320 k-points): 64 s on 4 vCPUs (Intel Xeon).", "r²SCAN single point (14 atoms, 320 k-points): 95 s on 4 vCPUs (Intel Xeon).", "Together these used 17 vCPU-minutes."]}}